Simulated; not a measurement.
{"formula": "Sr2HfO4", "space_group": "I4/mmm", "property": "point defect", "of": {"defect": "Dy on Sr's site"}, "method": {"name": "HSE06 supercell at one k-point, with the atoms held where r²SCAN left them after a search in PBEsol, and corrected for its size, with the 4f electrons of Dy held in the core, as many as Dy³⁺ has", "program": "VASP 6.6.1, with our DFT code for the band gap and the permittivities, and pydefect 0.10.1 for the correction", "known_error": "This sort of defect wasn't checked systematically, but donors' levels deeper than 0.1 eV were 0.3 eV from measured ones on average, and anion vacancies' 0.5 eV; any level at which the 4f shell of Dy gains or loses an electron is missing, and so is any charge that needs one."}, "notes": ["Charges from +1 to −1 were calculated, in a supercell of 63 atoms whose images lie 10.8 Å apart. There, at one mean-value k-point, away from Γ, VASP relaxed twelve defect structures with PBEsol, and then, with r²SCAN, the best at each charge that the defect held. A relaxation stops, often at its first step in the second functional, once it is predicted to gain under 4 meV more in the first or 8 meV in the second, and that gain is counted. One that runs out of steps may have up to 50 meV left. The size correction (after Kumagai and Oba) uses a static permittivity of 16 to 92 by axis.", "The 4f electrons of Dy are held in the core, so any band edge, level or trapping that they would bring is left out.", "This Dy has its usual valence at a charge of +1, so at −1 the last electrons may be trapped on the host's atoms beside it. Only the nearest neighbours are listed, so longer bonds may be left out.", "The remaining notes are on the crystal's structure and ground state.", "The gap in r²SCAN is typically 20 to 30% too narrow, by our tests."], "caution": "Some of these results are doubtful; see the notes after them.", "structure": {"cell": {"a": 4.09, "c": 12.745}, "sites": [["Sr", "4e", 0, 0, 0.3526], ["Hf", "2a", 0, 0, 0], ["O", "4c", 0, 0.5, 0], ["O", "4e", 0, 0, 0.1643]], "relaxed_in": "r²SCAN", "starting_structure": "a calculated one from the Materials Project"}, "values": {"host_band_gap_eV": 5.27, "stable_charges": null, "transition_levels": [{"charges": "+1/-1", "above_valence_band_eV": null, "below_conduction_band_eV": null}]}, "ground_state": {"method": "r²SCAN", "program": "our DFT code", "energy_above_hull_meV_per_atom": 25, "magnetic_order": "none"}, "notes_on_the_results": {"notes": ["The perfect crystal gains by a distortion that a defect or a carrier set off in another calculation, so it is probably unstable at 0 K, and these numbers are for the undistorted form.", "VASP then ran HSE06 on two of the defect's structures and on the perfect cell, with the atoms held. Those are the states that were stable in r²SCAN or might become so, and the hybrid hasn't tested any other charge. The valence-band top is the perfect cell's highest level, moved by r²SCAN's step from its k-point to the true top, and the gap of 5.3 eV is HSE06's by our DFT code. These values leave out spin–orbit coupling, which hardly changes the ground state's gap.", "As the Fermi level rises through the gap, the defect's charge seems to go from +1 to −1. (+1/−1) isn't settled: at a charge of 0, the search for a trapped electron found only one that has at most a quarter of its orbital on any one atom, and whose depth this method can't give. Such a carrier can still be a small polaron that one atom shares with its neighbours. By r²SCAN or r²SCAN+rVV10, with the self-interaction taken out, most that we examined had over two thirds of their orbital on seven atoms. Whatever that state's energy, the charges +1 and −1 cross 5.11 eV above the valence-band top and 0.16 eV below the conduction-band bottom, so the donor level is at least that deep. The charge of −1 may not be stable at all, since the state at a charge of 0 may lie lower.", "Counting from the valence-band top, the study from r²SCAN's energies, in the same gap, has (+1/−1) unsettled at 5.10 eV. Not all of that study's levels are settled.", "At a charge of +1, it has 5 O at 2.13 to 2.37 Å, where Sr had 9 O at 2.40 to 2.90 Å (of which 4 O are now 3.12 Å away). At a charge of −1, it has 7 O at 2.20 to 2.80 Å, where Sr had 9 O at 2.40 to 2.90 Å (of which 2 O are now 3.47 to 3.50 Å away), and lies 0.4 Å off the site, and one O atom has moved 1.3 Å towards the defect's site.", "HSE06 often makes so wide a gap too narrow, by a few tenths of an eV or, in the widest, by over 2 eV, so levels may lie further from one edge or both than is given, and one just inside the true gap may be missed.", "The remaining notes are on the crystal's structure and ground state.", "Another structure of this formula, one from the Materials Project in space group P4_2/ncm, lies 13 meV per atom below the crystal."]}, "run_times": {"this_property": ["Our DFT code, r²SCAN single point (7 atoms, 100 k-points): 8 s on 4 vCPUs (AMD EPYC).", "Our DFT code, HSE06 single point with band energies (7 atoms, 75 k-points, bands at 3 k-points): 24 s on 16 vCPUs (AMD EPYC).", "Our DFT code, r²SCAN single point with band energies (7 atoms, 243 k-points, bands at 4 k-points): 8 s on 4 vCPUs (AMD EPYC).", "Our DFT code, r²SCAN DFPT Γ-point phonons, permittivity and Born charges with their ground state (7 atoms, 100 k-points, further k-points of its own for the field's response): 38 s on 4 vCPUs (AMD EPYC).", "pydefect, finite-size charge corrections, 18 runs: 2 to 3 s each on 4 vCPUs (AMD EPYC), summing to 46 s.", "Its runs, timed or not, include those on the perfect crystal, and the semilocal search for the defect's structures."]}}